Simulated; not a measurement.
{"material": "amorphous SiO₂/largely crystalline HfO₂ with an oxide layer of 50% La and 50% Nb, at 10.9×10¹⁴ cations/cm²", "family": "thinner and thicker dipole layers between amorphous silica and largely crystalline hafnia", "design": {"dopant": "La", "codopant": "Nb", "share": 50, "cations": 12}, "added_cations_1e14_per_cm2": {"La": 5.44, "Nb": 5.44}, "method": "Learned potentials made this structure. NEP89 quenched the two films, and PET-MAD relaxed them, and then, with every mass set to 25 u, melted the middle of the stack at 5000 K, held it at 3200 K for 4.5 ps, cooled it to 1400 K in 9 ps and then to 100 K, and relaxed it. r²SCAN at 500 eV (PAW, Γ point, dipole correction) then relaxed it for up to 12 steps, towards 0.12 eV/Å. Atoms tagged 0 stayed where the potentials put them, and those tagged 2 moved as one body. The undoped stacks' and crystalline oxides' values were calculated beforehand in the DFT code, with the same PAW files. A threshold shift is the vacuum step of a blank, which is the same stack with a layer of HfO₂, less this stack's. The blank's layer has as many cations as this one. What HSE06 adds to the blank is taken from a blank with eight. No cell was tested for whether bonds still join the silica to the hafnia.", "check_against_measurements": "At this dose the method failed its check. With La, Al and Y, mean shifts from the blank were 0.37 V off, where predicting no shift gives 0.29, though the three came out in the measured order. From the stack with no layer, which wasn't the check's zero, they were 0.20 V off. The measured values were interpolated or scaled from other doses, and the other elements and quantities are unchecked at this one. Measured with La alone, in other stacks: −55 mV for each 10¹⁴/cm² (Suarez-Segovia et al., IEEE Electron Device Letters), and −0.35 V from a cap of unknown dose (Sato et al., VLSI Symposium 2008). No measured shift was compared for Nb.", "limits": "There is no silicon channel, gate metal or fixed charge, and the layer was put at the interface by hand. The potentials have no explicit long-range electrostatics. PET-MAD's energies favour large dipoles more than r²SCAN's do, so it probably exaggerates differences between layers. The slab's free faces can set its gap. The melt's height is fixed by an assumed volume for each oxide, which the added thickness mostly repeats.", "note": "This is one small glass. Its step scatters from glass to glass by 0.6 to 1.2 V, depending on the layer, so only the mean of many is a prediction. A state's shares are as the DFT code divides it among the atoms, and another division would give other shares.", "zero_of_the_shifts": "The blank only adds HfO₂ to HfO₂, which should shift nothing, yet its vacuum step lies 0.41 ± 0.05 V from that of the stack with no layer, for an unknown cause. So the zero of these shifts is unsure by about that much, and those from the blank were mostly more negative than the measured ones.", "threshold_shift_of_all_cells_V": {"mean": -0.447, "standard_error": 0.075, "cells": 128, "mean_from_the_stack_with_no_layer": -0.037}, "r2SCAN": {"vacuum_step_hafnia_less_silica_eV": -1.549, "slab_gap_eV": 3.226, "highest_filled_state_shares": {"Si": 0.01, "O": 0.85, "Hf": 0.0, "La": 0.14, "Nb": 0.0}, "lowest_empty_state_shares": {"Si": 0.0, "O": 0.3, "Hf": 0.01, "La": 0.04, "Nb": 0.65}, "threshold_shift_V": 0.844, "largest_force_left_eV_per_angstrom": 0.429, "dopants": {"La": {"effective_coordination_number": 5.18, "oxygen_bond_angstrom": 2.416, "share_of_its_oxygens_on_Si": 0.32, "share_of_its_oxygens_on_Hf": 0.25}, "Nb": {"effective_coordination_number": 4.16, "oxygen_bond_angstrom": 1.889, "share_of_its_oxygens_on_Si": 0.21, "share_of_its_oxygens_on_Hf": 0.29}}, "Si_O_Si_bridges": 43, "oxygens_on_one_Si": 10, "O_O_bonds": 0}, "structure_from_the_learned_potentials": {"cell_angstrom": [10.5, 10.5, 31.0], "elements": "Si Si O O Si O Si O O O O O Si O O O Si O O O O Si O O Si O O O O O Si O O O O O O Si O O Si O O O Si O O O O O O Si O Si O O O Si O Si Si O Si Si Si Si Si O Si O Si O O O O Hf O Hf O O Hf O O Hf Hf Hf O Hf Hf O Hf O O O O O O O O Hf Hf O O O Hf Hf O Hf O O O O O Hf O O Hf Hf O O O Hf O O O O O Hf O O O Hf Hf O O O O Hf Hf Hf O O O O O La O Nb O O O Nb La O O O O La Nb O O O O O O O O O O La O Nb La O Nb O O O La Nb", "tags": "111011001010100101001111001110011000111011100111001000000111101000000110222122221111121121111222212122212212221121122211112111211122212211212121111111111111111111111111111111111111", "positions_angstrom": [[10.132, 9.709, 10.009], [0.098, 4.124, 10.97], [9.487, 8.161, 9.67], [8.092, 8.083, 7.668], [0.038, 2.023, 8.74], [9.222, 0.05, 11.077], [3.524, 4.917, 7.694], [3.116, 3.634, 6.749], [4.593, 5.981, 11.13], [4.098, 6.416, 5.202], [2.732, 1.488, 13.026], [0.769, 2.7, 5.773], [10.236, 5.474, 17.738], [2.774, 8.664, 6.172], [2.64, 6.227, 7.335], [7.67, 1.635, 9.618], [5.498, 5.743, 5.834], [10.42, 2.731, 10.163], [1.29, 6.825, 5.246], [4.812, 10.078, 5.766], [6.657, 9.202, 19.959], [4.639, 4.485, 10.478], [0.721, 5.571, 10.816], [2.793, 1.408, 10.368], [6.309, 0.128, 5.96], [5.06, 5.32, 7.341], [5.497, 9.007, 15.804], [4.044, 3.372, 11.546], [3.596, 4.479, 9.243], [6.863, 2.955, 7.403], [2.055, 2.389, 6.729], [5.075, 1.659, 9.15], [8.463, 6.974, 15.402], [10.346, 6.828, 7.587], [1.585, 2.335, 8.287], [8.13, 5.674, 8.681], [6.785, 10.155, 11.173], [5.395, 9.725, 11.781], [4.31, 9.869, 10.596], [6.619, 6.899, 5.778], [7.837, 0.91, 11.112], [10.278, 0.399, 8.795], [7.188, 6.48, 11.052], [3.594, 10.123, 8.201], [2.75, 7.057, 5.941], [8.913, 4.472, 11.041], [6.263, 4.245, 10.179], [5.425, 8.166, 12.297], [6.418, 1.572, 5.201], [9.166, 7.465, 5.346], [4.987, 0.185, 13.042], [3.431, 10.082, 6.595], [10.021, 4.987, 5.836], [7.791, 7.989, 6.061], [2.642, 0.963, 6.231], [6.151, 4.342, 5.227], [6.517, 0.387, 7.545], [2.675, 2.395, 11.651], [1.029, 9.323, 10.676], [3.927, 0.538, 9.527], [3.454, 0.149, 13.68], [9.66, 3.036, 7.756], [7.673, 5.146, 10.222], [9.029, 7.041, 8.507], [10.364, 6.546, 5.976], [6.956, 3.012, 5.77], [6.589, 1.735, 8.431], [8.534, 3.008, 5.374], [9.867, 3.431, 6.181], [7.369, 4.232, 15.613], [5.864, 6.616, 11.984], [7.341, 9.453, 5.508], [5.967, 7.366, 25.793], [8.359, 9.115, 23.786], [3.159, 0.365, 25.741], [5.474, 3.789, 20.341], [5.638, 2.116, 23.982], [9.776, 0.362, 24.271], [5.966, 0.366, 25.793], [3.11, 9.116, 23.784], [0.228, 7.246, 20.488], [1.414, 2.228, 20.021], [4.267, 3.887, 22.118], [2.863, 2.139, 21.687], [0.228, 3.909, 20.601], [7.111, 9.115, 25.371], [4.254, 7.29, 21.952], [8.096, 2.102, 21.608], [4.525, 7.365, 24.266], [6.385, 5.722, 20.227], [2.769, 9.092, 21.739], [0.879, 0.359, 18.359], [4.058, 9.264, 20.206], [5.638, 5.615, 23.981], [3.109, 2.116, 23.784], [0.717, 0.362, 25.797], [3.109, 5.618, 23.784], [1.716, 3.826, 22.009], [8.407, 3.866, 25.745], [7.899, 5.669, 21.701], [1.862, 5.612, 25.371], [5.966, 3.866, 25.795], [0.387, 9.114, 23.983], [1.361, 5.605, 20.322], [7.112, 5.614, 25.372], [1.862, 2.113, 25.371], [2.055, 2.467, 16.622], [7.111, 2.114, 25.372], [0.717, 3.863, 25.799], [3.158, 3.865, 25.74], [6.913, 0.407, 21.813], [0.233, 5.684, 16.182], [8.359, 2.116, 23.787], [5.483, 7.551, 20.323], [1.732, 7.35, 21.976], [3.159, 7.366, 25.742], [9.775, 7.363, 24.272], [4.526, 3.866, 24.267], [1.712, 0.389, 21.809], [9.348, 5.567, 20.377], [6.305, 1.65, 15.697], [2.867, 5.56, 21.672], [0.387, 5.613, 23.985], [6.718, 2.082, 19.894], [0.389, 4.135, 18.44], [9.474, 7.535, 22.075], [0.386, 2.114, 23.986], [5.389, 0.438, 20.334], [9.475, 3.727, 22.172], [4.186, 2.117, 20.19], [0.719, 7.363, 25.796], [1.864, 9.112, 25.37], [9.775, 3.863, 24.272], [9.268, 9.278, 19.881], [8.408, 7.366, 25.746], [8.408, 0.364, 25.744], [4.252, 0.403, 22.119], [8.055, 9.195, 21.662], [4.526, 0.367, 24.268], [0.281, 0.4, 20.378], [5.637, 9.116, 23.981], [9.491, 0.325, 22.054], [8.359, 5.617, 23.786], [6.948, 7.507, 21.874], [0.102, 7.925, 13.989], [2.195, 4.051, 14.685], [4.235, 3.743, 14.542], [0.781, 2.213, 17.806], [7.411, 7.526, 17.924], [8.633, 5.088, 17.719], [2.97, 5.259, 16.844], [5.281, 0.216, 16.323], [2.695, 9.208, 18.088], [2.886, 9.176, 13.431], [9.744, 2.163, 16.86], [4.648, 0.258, 18.112], [3.866, 5.092, 19.878], [1.436, 7.544, 12.005], [7.437, 5.924, 16.393], [7.298, 0.051, 17.561], [0.038, 6.927, 18.404], [5.579, 4.002, 18.22], [9.6, 8.989, 16.783], [9.444, 2.087, 20.05], [1.354, 9.005, 20.123], [3.652, 0.455, 15.292], [5.926, 5.889, 13.404], [7.547, 1.943, 12.284], [5.524, 6.179, 16.454], [6.201, 3.268, 13.725], [6.975, 3.819, 21.782], [4.357, 5.489, 17.912], [4.146, 7.263, 14.628], [1.845, 8.135, 16.213], [8.273, 9.099, 18.111], [2.466, 6.192, 13.733], [1.363, 3.368, 11.983], [4.327, 7.308, 18.579], [7.557, 2.602, 17.479], [0.105, 7.634, 15.728]]}, "structure_after_r2SCAN": {"cell_angstrom": [10.5, 10.5, 31.0], "elements": "Si Si O O Si O Si O O O O O Si O O O Si O O O O Si O O Si O O O O O Si O O O O O O Si O O Si O O O Si O O O O O O Si O Si O O O Si O Si Si O Si Si Si Si Si O Si O Si O O O O Hf O Hf O O Hf O O Hf Hf Hf O Hf Hf O Hf O O O O O O O O Hf Hf O O O Hf Hf O Hf O O O O O Hf O O Hf Hf O O O Hf O O O O O Hf O O O Hf Hf O O O O Hf Hf Hf O O O O O La O Nb O O O Nb La O O O O La Nb O O O O O O O O O O La O Nb La O Nb O O O La Nb", "tags": "111011001010100101001111001110011000111011100111001000000111101000000110222122221111121121111222212122212212221121122211112111211122212211212121111111111111111111111111111111111111", "positions_angstrom": [[10.192, 9.698, 9.856], [0.102, 4.028, 10.799], [9.521, 8.123, 9.674], [8.092, 8.083, 7.668], [0.026, 1.966, 8.674], [9.34, 0.018, 10.972], [3.524, 4.917, 7.694], [3.116, 3.634, 6.749], [4.708, 5.854, 11.329], [4.098, 6.416, 5.202], [2.7, 1.459, 12.94], [0.769, 2.7, 5.773], [9.908, 5.521, 17.167], [2.774, 8.664, 6.172], [2.64, 6.227, 7.335], [7.697, 1.586, 9.579], [5.498, 5.743, 5.834], [10.372, 2.568, 10.141], [1.29, 6.825, 5.246], [4.812, 10.078, 5.766], [6.284, 9.147, 19.544], [4.69, 4.461, 10.482], [0.724, 5.421, 10.413], [2.788, 1.347, 10.305], [6.309, 0.128, 5.96], [5.06, 5.32, 7.341], [5.659, 8.919, 15.251], [4.083, 3.271, 11.447], [3.629, 4.574, 9.272], [6.863, 2.955, 7.403], [2.055, 2.389, 6.729], [5.078, 1.689, 9.135], [8.496, 6.948, 14.774], [10.346, 6.828, 7.587], [1.585, 2.335, 8.287], [8.13, 5.674, 8.681], [6.901, 10.088, 11.168], [5.472, 9.71, 11.717], [4.43, 9.859, 10.506], [6.619, 6.899, 5.778], [7.943, 0.845, 11.051], [10.236, 0.354, 8.608], [7.267, 6.424, 11.086], [3.594, 10.123, 8.201], [2.75, 7.057, 5.941], [8.953, 4.412, 10.995], [6.3, 4.208, 10.161], [5.474, 8.159, 12.218], [6.418, 1.572, 5.201], [9.166, 7.465, 5.346], [4.974, 0.219, 12.916], [3.431, 10.082, 6.595], [10.021, 4.987, 5.836], [7.791, 7.989, 6.061], [2.642, 0.963, 6.231], [6.151, 4.342, 5.227], [6.517, 0.387, 7.545], [2.676, 2.35, 11.557], [1.158, 9.343, 10.344], [3.959, 0.531, 9.496], [3.412, 0.072, 13.514], [9.66, 3.036, 7.756], [7.713, 5.11, 10.208], [9.029, 7.041, 8.507], [10.364, 6.546, 5.976], [6.956, 3.012, 5.77], [6.589, 1.735, 8.431], [8.534, 3.008, 5.374], [9.867, 3.431, 6.181], [7.219, 4.118, 15.075], [5.986, 6.631, 12.05], [7.341, 9.453, 5.508], [5.574, 7.368, 25.287], [7.966, 9.117, 23.28], [2.766, 0.367, 25.234], [5.109, 3.777, 19.876], [5.245, 2.118, 23.476], [9.383, 0.364, 23.765], [5.573, 0.368, 25.287], [2.717, 9.118, 23.278], [-0.142, 7.27, 19.974], [1.05, 2.235, 19.512], [3.879, 3.875, 21.623], [2.496, 2.142, 21.174], [-0.14, 3.934, 20.08], [6.718, 9.117, 24.864], [3.858, 7.301, 21.502], [7.732, 2.1, 21.1], [4.132, 7.368, 23.76], [6.057, 5.731, 19.71], [2.383, 9.1, 21.236], [0.446, 0.353, 17.864], [3.681, 9.252, 19.736], [5.245, 5.617, 23.475], [2.716, 2.118, 23.278], [0.324, 0.364, 25.29], [2.716, 5.621, 23.278], [1.34, 3.838, 21.487], [8.014, 3.868, 25.239], [7.54, 5.668, 21.187], [1.47, 5.614, 24.865], [5.573, 3.868, 25.289], [-0.006, 9.116, 23.477], [1.003, 5.629, 19.787], [6.719, 5.617, 24.865], [1.469, 2.115, 24.865], [1.845, 2.406, 16.26], [6.718, 2.116, 24.866], [0.324, 3.865, 25.293], [2.765, 3.867, 25.233], [6.561, 0.399, 21.345], [0.102, 5.689, 15.685], [7.966, 2.118, 23.281], [5.099, 7.545, 19.88], [1.336, 7.355, 21.476], [2.766, 7.368, 25.236], [9.382, 7.365, 23.765], [4.133, 3.868, 23.761], [1.332, 0.408, 21.311], [8.98, 5.567, 19.846], [6.117, 1.601, 15.387], [2.479, 5.574, 21.163], [-0.006, 5.615, 23.478], [6.368, 2.075, 19.44], [0.022, 4.178, 17.922], [9.095, 7.512, 21.569], [-0.007, 2.116, 23.48], [5.064, 0.407, 19.857], [9.103, 3.737, 21.657], [3.824, 2.097, 19.686], [0.326, 7.365, 25.29], [1.47, 9.114, 24.864], [9.382, 3.865, 23.766], [8.953, 9.195, 19.391], [8.015, 7.368, 25.24], [8.015, 0.366, 25.238], [3.869, 0.402, 21.628], [7.675, 9.163, 21.144], [4.133, 0.369, 23.762], [-0.088, 0.395, 19.887], [5.244, 9.118, 23.474], [9.114, 0.33, 21.536], [7.966, 5.619, 23.28], [6.568, 7.479, 21.437], [0.053, 7.966, 13.338], [2.042, 4.01, 14.381], [4.104, 3.832, 14.26], [0.468, 2.229, 17.341], [7.336, 7.58, 17.152], [8.329, 5.152, 17.012], [2.764, 5.38, 16.37], [5.372, 0.009, 16.023], [2.4, 9.362, 17.552], [2.878, 9.137, 13.096], [9.493, 2.238, 16.311], [4.55, 0.099, 17.737], [3.556, 5.177, 19.425], [1.481, 7.436, 11.506], [7.198, 5.927, 15.512], [7.246, -0.005, 17.14], [-0.379, 6.986, 17.88], [5.255, 3.958, 17.794], [9.562, 9.029, 16.055], [9.07, 2.114, 19.515], [1.008, 9.027, 19.62], [3.571, 0.193, 15.138], [6.145, 6.052, 13.538], [7.675, 1.875, 12.218], [5.359, 6.156, 16.088], [5.996, 3.006, 13.421], [6.602, 3.822, 21.303], [4.149, 5.522, 17.464], [3.801, 7.29, 14.481], [1.714, 8.116, 15.745], [8.322, 9.005, 17.454], [2.274, 6.173, 13.383], [1.389, 3.363, 11.829], [4.091, 7.37, 18.058], [7.343, 2.705, 17.093], [-0.014, 7.604, 15.059]]}, "run_times": ["melt and quench of 2 cells with the learned potential PET-MAD, 64 runs (180 atoms): 2,250 to 5,180 s each on 4 vCPUs (AMD EPYC, Intel Xeon).", "r²SCAN relaxation, 128 runs (180 atoms): 137 to 967 s each on 16 vCPUs (AMD EPYC, Intel Xeon).", "HSE06 single point, 4 runs (180 atoms): 591 to 1,078 s each on 16 vCPUs (AMD EPYC, Intel Xeon)."]}